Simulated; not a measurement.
{"property": "how strain changes a point defect's energies", "host": "B2 RuAl", "formula": "RuAl", "defect": "Fe on a site of Al", "symbol": "Fe_Al", "method": "Plane-wave PAW DFT, in a supercell of 128 sites with 6×6×6 k-points, Methfessel–Paxton smearing of 0.2 eV and the defect's own symmetry, at 0 K and without vibrations, dispersion or spin–orbit coupling. It started on that site and was rattled and relaxed, and no other site was searched. PBEsol relaxed the atoms to 0.005 eV/Å without strain, and to 0.01 at each strain of the series. r²SCAN and RPBE each moved the atoms again, without strain. Each method has its own lattice and elastic constants, and its cutoff's middle is 390 eV in PBEsol, 570 eV in r²SCAN and 390 eV in RPBE. Each relaxed cell was searched for lower electronic states of that symmetry. A strained one starts from the unstrained structure and magnetic order, so another form may come lower under strain. Dipoles come from the stress less the perfect supercell's, averaged over the defect's own symmetry.", "known_error": "On about 4×4×4 k-points the main method (PBEsol, or RPBE in Fe, Co and Ni) missed 63 measured volumes of solutes and vacancies in elemental metals by just over 25% of their mean size on average, with every clear sign right, which narrowly fails a mark that was set beforehand. It was worst in iron and for both vacancies that were checked, whose contractions came out about twice the measured ones. No compound was checked. The series' departures from straight lines depend on the k-mesh, and are unsure.", "definitions": "Strain and stress are positive in tension. The conventional cell's a lies along x and its b in the plane of x and y, and tensors are listed as xx, yy, zz, yz, xz and xy. The elastic dipole is minus the formation energy's slope in the strain, with the atoms' chemical potentials fixed. The relaxation volume is that energy's slope in the pressure, where 1 Å³ is 6.24 meV/GPa. It's the crystal's change of volume at a fixed number of sites. An atom's listed neighbours are only its nearest, and may leave out bonds that are over about a tenth longer. Under biaxial strain the crystal is a film on the named plane with a free face, and under uniaxial stress a bar along the named direction with free sides, both by linear elasticity.", "notes": [], "host_crystal": {"space_group": "Pm-3m", "a_b_c_Å": {"PBEsol": [2.976, 2.976, 2.976], "r²SCAN": [2.983, 2.983, 2.983], "RPBE": [3.021, 3.021, 3.021]}, "volume_per_atom_Å3": {"PBEsol": 13.18, "r²SCAN": 13.27, "RPBE": 13.79}, "bulk_modulus_GPa": {"PBEsol": 219, "r²SCAN": 221, "RPBE": 194}, "elastic_constants_in_PBEsol_GPa": {"C11": 337, "C12": 160, "C44": 136}}, "structure_in_PBEsol": {"point_group_within_0.04_Å": "m-3m", "in_words": "One Fe has 8 Ru at 2.54 Å, and lies on a site of Al, which in the perfect crystal has 8 neighbours at a mean 2.58 Å. The largest moments, in μB, are 2.39 on Fe.", "nearest_atoms_Å": ["Fe 0.00 0.00 0.00", "Ru -1.47 -1.47 -1.47", "Ru -1.47 -1.47 1.47", "Ru 1.47 -1.47 -1.47", "Ru 1.47 -1.47 1.47", "Ru -1.47 1.47 -1.47", "Ru 1.47 1.47 -1.47", "Ru -1.47 1.47 1.47", "Ru 1.47 1.47 1.47"]}, "change_in_the_cell's_moment_μB": {"PBEsol": 2.8, "r²SCAN": 3.2, "RPBE": 2.9}, "guest's_moment_μB": {"PBEsol": 2.4, "r²SCAN": 2.8, "RPBE": 2.5}, "Bader_charges_and_volumes_in_PBEsol": "Fe +0.40 e and 10.2 Å³; the perfect host's Al +1.95 e and 5.3 Å³; the perfect host's Ru -1.95 e and 21.1 Å³", "elastic_dipole_eV": {"PBEsol": [-2.3, -2.3, -2.3, 0.0, 0.0, 0.0], "r²SCAN": [-1.3, -1.3, -1.3, 0.0, 0.0, 0.0], "RPBE": [-1.6, -1.6, -1.6, 0.0, 0.0, 0.0]}, "relaxation_volume_Å3": {"PBEsol": -1.7, "r²SCAN": -1.0, "RPBE": -1.3}, "slopes_of_the_formation_energy": {"meV_per_%_of_biaxial_strain": {"(0 0 1)": {"PBEsol": 24, "r²SCAN": 15, "RPBE": 17}}, "meV_per_%_of_strain_under_uniaxial_stress": {"[1 0 0]": {"PBEsol": 8, "r²SCAN": 5, "RPBE": 6}}}, "agreement_of_the_methods": "Each of the defect's volumes and slopes has 3 methods. Of the 3 that aren't close to zero, they agree on every sign, and their range is a median 39% of the largest size.", "series_in_PBEsol": {"hydrostatic_pressure": {"volume_change_%": [-1.5, 0.0, 1.5], "pressure_GPa": [3.41, 0.0, -3.17], "defect": {"change_in_formation_energy_meV": [-34, 0, 34], "mean_distance_from_Fe_to_its_8_nearest_Ru_Å": [2.53, 2.543, 2.556]}}, "biaxial_strain_on_(0 0 1)": {"strain_%": [-2.0, -1.0, 0.0, 1.0, 2.0], "stress_GPa": [-7.35, -3.56, 0.0, 3.35, 6.53], "volume_change_per_unit_strain": 1.05, "defect": {"change_in_formation_energy_meV": [-50, -24, 0, 24, 49], "mean_distance_from_Fe_to_its_8_nearest_Ru_Å": [2.527, 2.535, 2.543, 2.551, 2.56]}}, "uniaxial_stress_along_[1 0 0]": {"strain_%": [-1.0, 0.0, 1.0], "stress_GPa": [-2.4, 0.0, 2.28], "volume_change_per_unit_strain": 0.36, "defect": {"change_in_formation_energy_meV": [-8, 0, 8], "mean_distance_from_Fe_to_its_8_nearest_Ru_Å": [2.54, 2.543, 2.546]}}}, "run_times": ["PBEsol relaxation, in the DFT code (128 atoms): 61 s on 32 vCPUs (AMD EPYC).", "PBEsol relaxation and search for lower states of the perfect supercell, in the DFT code (128 atoms): 69 s on 32 vCPUs (AMD EPYC).", "PBEsol relaxation and search for lower states, in the DFT code (128 atoms): 135 s on 32 vCPUs (AMD EPYC).", "PBEsol relaxations and searches for lower states under strain of the perfect supercell, in the DFT code, 3 runs (128 atoms): 167 to 805 s each on 32 vCPUs (AMD EPYC).", "PBEsol relaxations and searches for lower states under strain, in the DFT code, 3 runs (128 atoms): 349 to 917 s each on 32 vCPUs (AMD EPYC, AMD EPYC 9755).", "r²SCAN relaxation and search for lower states of the perfect supercell, in the DFT code (128 atoms): 201 s on 32 vCPUs (AMD EPYC).", "r²SCAN relaxation and search for lower states, in the DFT code (128 atoms): 344 s on 32 vCPUs (Intel Xeon).", "RPBE relaxation and search for lower states of the perfect supercell, in the DFT code (128 atoms): 80 s on 32 vCPUs (AMD EPYC).", "RPBE relaxation and search for lower states, in the DFT code (128 atoms): 367 s on 32 vCPUs (AMD EPYC)."]}